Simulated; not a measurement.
{"formula": "La2Ir", "space_group": "Pnma", "property": "relaxed structure and formation energy", "method": {"name": "r²SCAN", "program": "our DFT code", "known_error": "On alloys and other crystals with few anions or none in our tests, it missed measured formation enthalpies by 0.05 eV per atom and volumes by 1.5% on average. Its competing phases and elements may have used any of our builds. Put on one zero, their energies agreed within 0.13 meV per atom in nine of ten, but about one magnetic run in fifty ended in another state."}, "notes": ["A learned potential took the relaxation's first steps, and DFT finished it. No distortion of lower symmetry was looked for, except any that an order of spins or orbitals brings, so the crystal may be unstable against one.", "The values with spin–orbit coupling rest on a further run, with no atom moved. All the others leave it out. In our tests on six compounds, our DFT code and VASP differed by 0.01 eV per atom on average in the coupling's effect on the formation energy.", "The hull is built from a list of measured and predicted phases of these elements, in the same method. Most of those were relaxed by a learned potential and then loosely by DFT, which in a few left the potential's cell as it was.", "In our tests the cohesive energies of 22 transition metals missed by 0.4 eV per atom on average, and a compound carries its elements' errors in proportion.", "The states at the Fermi level are averaged over about 0.1 eV.", "A label such as La1 counts that element's sites, in the structure's order.", "The formation energy is relative to double hcp La and fcc Ir."], "values": {"formation_energy_eV_per_atom": -0.679, "energy_above_hull_meV_per_atom": 5, "cohesive_energy_eV_per_atom": 5.67, "band_gap_eV": 0.0, "states_at_fermi_level_per_eV_per_atom": 0.83, "unenhanced_sommerfeld_coefficient_mJ_per_K2_per_mol_of_atoms": 1.96, "density_g_per_cm3": 9.19, "volume_Å3_per_atom": 28.32, "magnetic_order": "none", "formation_energy_with_spin_orbit_eV_per_atom": -0.663, "band_gap_with_spin_orbit_eV": 0.0, "states_at_fermi_level_with_spin_orbit_per_eV_per_atom": 0.82, "dimensions_of_bonding": 3, "is_polar": false, "nearest_neighbours_Å": {"La–Ir": 2.64}, "neighbours": {"La1": "3 Ir (1 at 2.64 and 2 at 3.31 Å) and 10 La at 3.49 to 4.05 Å [3 more Ir at 4.03 to 4.04 Å]", "La2": "4 Ir (1 at 2.81, 1 at 3.09 and 2 at 3.14 Å) and 7 La at 3.49 to 3.79 Å", "Ir": "7 La at 2.64 to 3.31 Å"}, "lowest_mixture_of_other_formulas": [{"formula": "La7Ir3", "space_group": "P6_3mc", "share_of_atoms": 0.556, "formation_energy_eV_per_atom": -0.635, "structure_is_from": "the Materials Project"}, {"formula": "La5Ir3", "space_group": "P4/ncc", "share_of_atoms": 0.444, "formation_energy_eV_per_atom": -0.729, "structure_is_from": "the Materials Project"}], "energy_above_that_mixture_meV_per_atom": -3}, "structure": {"cell": {"a": 7.321, "b": 5.233, "c": 8.87}, "sites": [["La", "4c", -0.004, 0.25, 0.1591], ["La", "4c", 0.3724, 0.25, 0.8956], ["Ir", "4c", 0.2529, 0.25, 0.561]], "relaxed_in": "r²SCAN", "before_relaxation": {"source": "a calculated one from the Alexandria database", "space_group": "Pnma", "cell": {"a": 7.397, "b": 4.988, "c": 9.179}, "sites": [["La", "4c", 0.003, 0.25, 0.1597], ["La", "4c", 0.3646, 0.25, 0.9032], ["Ir", "4c", 0.2566, 0.25, 0.5702]]}}, "notes_on_the_results": {"notes": ["The crystal lies 5 meV per atom above another structure of this formula, one from Alexandria in space group Pnma too but with its atoms arranged differently. That structure has a formation energy of −0.685 eV per atom and 33.8 Å³ per atom, and is listed with 12 atoms in its primitive cell. On its own mesh of k-points, that structure's gap is zero in r²SCAN.", "No lower state came from starting with parallel or opposed spins."]}, "run_times": {"relaxation_and_ground_state": ["The learned potential PET-MAD, first guess at the structure, which DFT may not use (12 atoms): 16 s on 4 vCPUs (AMD EPYC).", "Our DFT code, r²SCAN single point, 16 runs (12 atoms): from 26 s (90 k-points, light settings) to 89 s (90 k-points, spin-polarised, light settings) on 4 vCPUs (Intel Xeon), summing to 17 min.", "Our DFT code, r²SCAN single point, 3 runs (12 atoms): from 11 s (90 k-points, spin-polarised, light settings) to 18 s (280 k-points) on 16 vCPUs (Intel Xeon), summing to 43 s.", "Our DFT code, r²SCAN relaxation, 2 runs (12 atoms, 120 k-points): 11 s (2 steps) and 29 s (8 steps) on 16 vCPUs (Intel Xeon).", "Our DFT code, r²SCAN single point with band energies (12 atoms, 144 k-points, bands at 150 k-points): 20 s on 16 vCPUs (Intel Xeon).", "Our DFT code, r²SCAN single point with density of states (12 atoms, 64 k-points, 512-point k-mesh for the density of states): 26 s on 16 vCPUs (Intel Xeon).", "Our DFT code, r²SCAN+SOC single point with density of states (12 atoms, 64 k-points, 512-point k-mesh for the density of states): 58 s on 16 vCPUs (Intel Xeon).", "Together these used 2.0 vCPU-hours."]}}